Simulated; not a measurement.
{"title": "A matched pair for the selective deposition of HfO₂: HfCl₄, with pyridine as the inhibitor, on Cu(111) and on SiOCH", "precursor": "HfCl₄ [hafnium tetrachloride]", "inhibitor": "pyridine", "co-reactant": "H₂O [water]", "series": ["Selective deposition: each precursor, after pyridine, on two surfaces. The first is bare Cu(111), and the second is methylated amorphous SiO₂ (a model of SiOCH), with 2.8 Si–CH₃ and 1.4 OH per nm²", "Selective deposition: HfCl₄ [hafnium tetrachloride], after each inhibitor, on two surfaces. The first is bare Cu(111), and the second is methylated amorphous SiO₂ (a model of SiOCH), with 2.8 Si–CH₃ and 1.4 OH per nm²", "Selective deposition: HfCl₄ [hafnium tetrachloride], after pyridine, on two surfaces. The first is bare Cu(111), and the second is each member in turn"], "method": "Plane-wave PAW DFT, on periodic slabs. Learned potentials quenched any glass and proposed the poses and paths, and r²SCAN+rVV10 refined the lowest, so it gives the structures, bond lengths and charges. The other functionals' energies are single points on those structures, with hybrids only where the slab has a gap. A lower pose or path may exist, and only a few sorts of first reaction were searched. On a layer those were up to three sorts at what is left of the surface, and one attack on the inhibitor.", "known_errors": "Such calculations failed our test of whether they predict a measured selectivity. A kinetic rule, which we fixed beforehand, turned their energies into a call of growth on one surface, on the other, or with no selectivity. It was right for 22 of 50 published cases (44%), where always saying “no selectivity” is right for 25. Of the 25 selective cases it got 6 and had 3 backwards, and it called 9 of the other 25 selective. Where all the functionals agreed it was right for 19 of 38. On 24 further cases it got 11, as does that same guess. This tests the slabs, the energies and that rule together, and says nothing of any one energy's accuracy. The simpler comparisons of rates that are given here weren't tested themselves, and neither they nor the methods' agreement should be read as a forecast of whether or where a film grows. Each surface is one small, ideal patch, which is taken to stay as it is. A rate is that of the most reactive site that was found, however scarce, so a face with few such sites can seem as reactive as one with many. Steps, grain boundaries, dirt, later reactions, the precursor's decomposition in the gas and the growth of nuclei are left out, so a ratio of first steps' rates isn't a film's selectivity. This method's transition states missed our check against measurements: r²SCAN+rVV10 put 18 of 19, mostly of small molecules on silicon and metals, lower against the gas than experiments do, and was off by 0.38 eV on average (76% of their mean size, or 3.7 decades in a rate at 250 °C), and rev-vdW-DF2 by 0.30 eV (59%). A second check judged r²SCAN+rVV10's mean errors by pass marks that we fixed beforehand. Its measurements are mostly of small molecules, and its desorptions mostly of weakly bound ones, near 200 K. The 55 free-energy barriers to desorption from metals were 22% off, mostly too high, which passes, but is no better than guessing one value for all (rev-vdW-DF2 was 30% off, mostly too low, and misses). Without Au and Ag r²SCAN+rVV10's error is 32%, which would miss. The 31 on bare oxides and graphite were 18% off, which passes (rev-vdW-DF2 was 29% off, and misses). The 20 prefactors of desorption were 1.5 decades off, mostly too high, which only just passes, but is no better than guessing one value for all. The 16 free-energy barriers to a first reaction on metals were 26% off, mostly too low, which misses (rev-vdW-DF2 was 26% off, mostly too low, and misses). The 14 free-energy barriers to a layer's decomposition on metals were 51% off, mostly too high, which misses, and is no better than guessing one value for all (rev-vdW-DF2 was 50% off, and misses). The worst was four times too high, in a perfect layer that left its fragments no free site, and 3 more layers gave no value. The 10 chances that a precursor reacts at a collision were 4.2 decades off, too high in 8, which misses, and is no better than guessing one value for all (rev-vdW-DF2 was 4.0 decades off, too high in 8, and misses). About half of those references are our estimates from the dose that saturates a face, whereas the calculation is for its best site. The 12 chances that H₂ or CH₄ reacts at a collision with a metal were 1.6 decades off, too high in 12, which passes (rev-vdW-DF2 was 1.0 decades off, too high in 10, and passes). The 43 full layers' densities were 27% off, which misses. On metals the outcome was right for 42 of 43 molecules that react on heating, and 18 of 27 that leave whole, which misses. Another 5 of its slowest cases hadn't ended. No rate was checked for a precursor of Mo, Ru or Hf, on a native oxide, or for any precursor on a layer. The SiOCH slab may not be in its lowest form. ", "definitions": "Energies are electronic ones, in eV, with no zero-point term. A binding energy, a top and a reaction energy count from the surface and the molecule apart, and are negative where they lie lower. A reaction's top is its highest saddle, or what stands in for one, and its products may lie higher still. Its barrier is that top above the whole molecule's bound state, as it's given. No barrier was searched between that state and the gas or a path's start, so the desorption barrier is taken as the binding's size. A reaction's values are those of the site where its path was followed, and its product may lie lower at another. A table of the fastest reaction's rates takes each method's own fastest at each temperature. But on a layer each reaction's way in from the gas was followed too, and gives the top where it's the harder step. A layer's loss counts from the intact layer, with any co-reactant apart. It's that of one of the better-held molecules, so a weaker one may go sooner, and the last ones later. A method that has no value for it is given r²SCAN+rVV10's in the fates. Those and the uptakes are a freshly dosed layer's, before any co-reactant. A star marks what is bound to the surface, and ·H a molecule or ligand that has taken up a hydrogen.", "rates": {"about": "Rates are by transition-state theory, from each named method's energies on r²SCAN+rVV10's structures, with a value for each temperature. The spread is the range of the methods' logarithms. rev-vdW-DF2 and optB88-vdW are close kin, so their agreement shows little. Gases are ideal, with their translation, rigid rotation, symmetry number and spin. Calculated vibrations are r²SCAN+rVV10's harmonic ones, of the whole molecule and of the surface's light atoms that it engages. A small imaginary one counts as real, and any under 50 cm⁻¹ is raised to that. Vibrations from the clean face are r²SCAN+rVV10's harmonic ones for the same sort of state without the inhibitor, so they leave out any entropy that crowding takes. Estimated vibrations come from a rule of ours, which turns a gas's rigid motions into soft vibrations and is fitted to calculated ones, so their prefactors are only typical ones. On 919 calculated states, most of them outside that fit, it misses the free energy's thermal part by 12% on average (about 13-fold in a rate at 280 °C), and by far more with bulky ligands, so it's shifted to match a like calculated state where there is one. Every site is taken to cover 0.2 nm², to match the calculated one, to ignore its neighbours and to trap each molecule that strikes it while it's empty. Desorption follows from that by detailed balance. “At once” marks a constant over kT/h, about 10¹³ s⁻¹, where this theory fails and no spread is given. A reaction's rate is how fast an unreacted site is converted for good, if that were its only reaction. A product can fall back until its by-product leaves, or until a further step uses it up, which is assumed to take a second. Only the time that a site spends unreacted is counted, so a rate can exceed that step's. A layer's group that leaves as a molecule counts as lost only once it's in the gas. An H atom that splits off an arriving molecule on a metal is assumed not to return. The rate includes the wait for a molecule, so it can't exceed the collisions, and methods that all reach that limit may still differ on the barrier. Tunnelling, other conformers and a weakly bound molecule's free gliding are left out, so the spread isn't the whole error. These are single steps on an ideal face, and not rates of growth.", "celsius": [150, 250, 350], "pressures_Pa": {"precursor": 10, "inhibitor": 100, "co-reactant": 100}}, "surfaces": {"Cu(111)": {"is": "bare Cu(111)", "work_function_eV": {"r²SCAN+rVV10": 4.93}}, "SiOCH": {"is": "methylated amorphous SiO₂ (a model of SiOCH), with 2.8 Si–CH₃ and 1.4 OH per nm²", "note": "This is one patch of 1.5 nm² of one glass, whose sites differ from each other and from other patches'. It has strained small rings, and hollows about 5 Å deep. Its methyls are all on top, where a real low-k film also has them inside, and often pores.", "slab's_band_edges_from_the_vacuum_eV": {"r²SCAN+rVV10": {"highest_filled": -7.73, "lowest_empty": -1.43}, "HSE06-D3(BJ)": {"highest_filled": -8.57, "lowest_empty": -1.24}}}}, "precursor_on_the_clean_surfaces": {"Cu(111)": {"cell": "0.88 nm², 64 atoms before the gas, 4×4 k-points and 510 eV", "whole_molecule": {"held_by": "4 bonds between its Hf and the face's Cu and 3 bonds between its Cl and the face's Cu", "shortest_distances_Å": {"its Hf to the face's Cu": 2.51, "its Cl to the face's Cu": 2.43}, "its_most_stretched_bond": "Hf–Cl, by 8%", "bader_charge_of_the_bound_molecule_e": -0.3, "binding_energy_eV": {"r²SCAN+rVV10": -1.24, "rev-vdW-DF2": -0.72, "optB88-vdW": -0.78, "spread": "0.52 eV (42%)"}, "vibrations": "calculated", "desorption": {"log10_prefactor_per_second_at_250_C": 16.5, "log10_rate_constant_per_second": {"r²SCAN+rVV10": [3.0, 5.6, 7.4], "rev-vdW-DF2": [9.2, 10.6, 11.6], "optB88-vdW": [8.5, 10.1, 11.1], "spread": [6.2, 5.0, 4.2]}}}, "fastest_reaction_by_r²SCAN+rVV10_at_250_C": {"equation": "HfCl₄ → HfCl₃* + Cl*", "doubts": ["Some of these results are doubtful; see the notes after them."], "sort": "scission of its Hf–Cl bond", "lengths_at_its_top_Å": {"Hf–Cl, parting": 2.95}, "bader_charge_of_the_gas's_atoms_at_its_end_e": -0.21, "reaction_energy_eV": {"r²SCAN+rVV10": -1.19, "rev-vdW-DF2": -0.71, "optB88-vdW": -0.77, "spread": "0.48 eV (40%)"}, "vibrations": "calculated", "log10_prefactor_per_second_at_250_C": 12.8, "notes_on_the_results": {"doubts": ["By r²SCAN+rVV10 at 250 °C its product mostly falls back, so its rate rests on the assumed further step, and would be higher if that is quicker, as when its parts move apart on the metal or one of them desorbs."]}}}, "SiOCH": {"cell": "1.45 nm², 109 atoms before the gas, 1×1 k-points and 540 eV", "whole_molecule": {"held_by": "2 bonds between its Hf and the face's O and 1 hydrogen bond between its Cl and the face's H", "shortest_distances_Å": {"its Hf to the face's O": 2.38, "its Cl to the face's H": 2.38}, "its_most_stretched_bond": "Hf–Cl, by 6%", "bader_charge_of_the_bound_molecule_e": -0.06, "binding_energy_eV": {"r²SCAN+rVV10": -0.98, "rev-vdW-DF2": -0.8, "optB88-vdW": -1.02, "HSE06-D3(BJ)": -1.08, "ωB97M-V": -1.1, "spread": "0.30 eV (31%)"}, "vibrations": "calculated", "desorption": {"log10_prefactor_per_second_at_250_C": 16.8, "log10_rate_constant_per_second": {"r²SCAN+rVV10": [6.3, 8.3, 9.6], "rev-vdW-DF2": [8.4, 10.0, 11.1], "optB88-vdW": [5.8, 7.9, 9.3], "HSE06-D3(BJ)": [5.1, 7.3, 8.8], "ωB97M-V": [4.9, 7.2, 8.7], "spread": [3.5, 2.8, 2.4]}}}, "fastest_reaction_by_r²SCAN+rVV10_at_250_C": {"equation": "O–H* + HfCl₄ → O–HfCl₃* + HCl", "sort": "exchange of its Cl with the face's O–H", "lengths_at_its_top_Å": {"O–H, parting": 1.35, "H–Cl, forming": 1.45, "Hf–O, forming": 2.02}, "reaction_energy_with_the_by_product_in_the_gas_eV": {"r²SCAN+rVV10": -0.18, "rev-vdW-DF2": -0.17, "optB88-vdW": -0.29, "HSE06-D3(BJ)": -0.32, "ωB97M-V": -0.25, "spread": "0.15 eV (83%)"}, "the_same_with_the_product_settled_to_a_lower_form_which_the_rates_do_not_use_eV": {"r²SCAN+rVV10": -0.28, "rev-vdW-DF2": -0.26, "optB88-vdW": -0.42, "HSE06-D3(BJ)": -0.46, "ωB97M-V": -0.36, "spread": "0.20 eV (71%)"}, "desorption_barrier_of_the_by_product_eV": {"r²SCAN+rVV10": 0.34, "rev-vdW-DF2": 0.27, "optB88-vdW": 0.37, "HSE06-D3(BJ)": 0.33, "ωB97M-V": 0.35, "spread": "0.10 eV (29%)"}, "vibrations": "calculated", "log10_prefactor_per_second_at_250_C": 12.4}}}, "inhibitor_on_the_clean_surfaces": {"Cu(111)": {"cell": "0.88 nm², 64 atoms before the gas, 4×4 k-points and 510 eV", "whole_molecule": {"held_by": "1 bond between its N and the face's Cu", "shortest_distances_Å": {"its N to the face's Cu": 2.07}, "bader_charge_of_the_bound_molecule_e": 0.04, "binding_energy_eV": {"r²SCAN+rVV10": -0.98, "rev-vdW-DF2": -0.78, "optB88-vdW": -0.84, "spread": "0.20 eV (20%)"}, "vibrations": "calculated", "desorption": {"log10_prefactor_per_second_at_250_C": 16.4, "log10_rate_constant_per_second": {"r²SCAN+rVV10": [6.1, 8.1, 9.4], "rev-vdW-DF2": [8.5, 10.0, 11.0], "optB88-vdW": [7.7, 9.4, 10.5], "spread": [2.4, 1.9, 1.6]}}}, "fastest_reaction_by_r²SCAN+rVV10_at_250_C": {"equation": "pyridine → C₅H₄N* + H*, by C–H scission", "doubts": ["Some of these results are doubtful; see the notes after them."], "sort": "scission of one of its C–H bonds", "lengths_at_its_top_Å": {"C–H, parting": 1.57}, "bader_charge_of_the_gas's_atoms_at_its_end_e": -0.69, "reaction_energy_eV": {"r²SCAN+rVV10": -0.76, "rev-vdW-DF2": -0.35, "optB88-vdW": -0.32, "spread": "0.44 eV (58%)"}, "vibrations": "calculated", "log10_prefactor_per_second_at_250_C": 12.6, "notes_on_the_results": {"doubts": ["By r²SCAN+rVV10 at 250 °C its H could return within a second, so its rate holds only if that H is carried off."]}}}, "SiOCH": {"cell": "1.45 nm², 109 atoms before the gas, 1×1 k-points and 540 eV", "whole_molecule": {"held_by": "1 hydrogen bond between its N and the face's H", "shortest_distances_Å": {"its N to the face's H": 1.63}, "bader_charge_of_the_bound_molecule_e": 0.08, "binding_energy_eV": {"r²SCAN+rVV10": -0.84, "rev-vdW-DF2": -0.81, "optB88-vdW": -0.98, "HSE06-D3(BJ)": -0.92, "ωB97M-V": -0.82, "spread": "0.17 eV (20%)"}, "vibrations": "calculated", "desorption": {"log10_prefactor_per_second_at_250_C": 16.6, "log10_rate_constant_per_second": {"r²SCAN+rVV10": [7.7, 9.4, 10.6], "rev-vdW-DF2": [8.1, 9.7, 10.8], "optB88-vdW": [6.1, 8.1, 9.4], "HSE06-D3(BJ)": [6.7, 8.6, 9.9], "ωB97M-V": [8.0, 9.6, 10.7], "spread": [2.0, 1.6, 1.4]}}}, "reactions": "None was found, of the sorts that are searched."}}, "inhibitor_layers": {"Cu(111)": {"form": "a layer of C₅H₄N from pyridine, held by N–Cu and C–Cu bonds (pyridine → C₅H₄N* + ½ H₂)", "molecules_in_the_cell": 7, "molecules_per_nm2": 4.7, "height_Å": 5.3, "bonds_to_the_face": {"C–Cu": {"for_each_molecule": 1.7, "mean_Å": 2.06}, "N–Cu": {"for_each_molecule": 1.0, "mean_Å": 2.0}}, "share_of_the_face_hidden_from_above": 0.95, "widest_opening_from_above_Å": 1.0, "widest_opening_with_one_missing_Å": 2.7, "energy_of_adding_the_first_eV": {"r²SCAN+rVV10": -0.44, "rev-vdW-DF2": -0.2, "optB88-vdW": -0.22, "spread": "0.24 eV (55%)"}, "loss_by_H₂O": {"equation": "C₅H₄N* + H₂O → pyridine + OH*", "doubts": ["Some of these results are doubtful; see the notes after them."], "reaction_energy_with_the_by_product_in_the_gas_eV": {"r²SCAN+rVV10": 0.17, "rev-vdW-DF2": 0.15, "optB88-vdW": 0.19, "spread": "0.04 eV (24%)"}, "vibrations": "calculated", "log10_rate_per_molecule_per_second": {"r²SCAN+rVV10": [-5.6, -4.2, -3.2], "rev-vdW-DF2": [-6.6, -5.0, -3.9], "optB88-vdW": [-5.8, -4.3, -3.3], "spread": [1.0, 0.8, 0.7]}, "notes_on_the_results": {"doubts": ["A stretch of its way has no located saddle, and a higher one may lie there."]}}, "notes_on_the_results": {"doubts": ["At 200 °C, with the inhibitor at 100 Pa and what it gives off at 0.1 Pa, this layer's free energy is about 0.8 eV a cell above that of a layer of 2 molecules, by r²SCAN+rVV10 and a lone molecule's thermal terms. So it would fill only with more of the inhibitor, or less of that gas."]}}, "SiOCH": {"no_layer": "No layer was built, since by r²SCAN+rVV10 the whole molecule leaves within a second even at 100 °C, and no reaction that was found would leave a lasting product within an hour at 1 kPa and up to 400 °C."}}, "precursor_on_a_full_layer": {"Cu(111)": {"note": "These take the layer as given, though r²SCAN+rVV10 doesn't show it to stay at 350 °C.", "cell": "1.48 nm², with 178 atoms in the slab and its layer, 2×2 k-points and a cutoff of 510 eV", "not_searched": ["The products of an attack at the N that anchors the inhibitor, with a ligand going to the face's Cu didn't keep their bonds as DFT relaxed them."], "whole_molecule": {"held_by": "no bond or hydrogen bond, going by distances", "shortest_distances_Å": {"its Hf to an inhibitor's H": 3.07}, "height_of_its_Hf_above_the_undisturbed_layer's_highest_heavy_atom_Å": 3.6, "bader_charge_of_the_bound_molecule_e": -0.15, "binding_energy_eV": {"r²SCAN+rVV10": -0.38, "rev-vdW-DF2": -0.34, "optB88-vdW": -0.5, "spread": "0.16 eV (42%)"}, "vibrations": "estimated", "desorption": {"log10_rate_constant_per_second": {"r²SCAN+rVV10": ["at once", "at once", "at once"], "rev-vdW-DF2": ["at once", "at once", "at once"], "optB88-vdW": [11.9, 12.8, "at once"]}}}, "fastest_reaction_by_r²SCAN+rVV10_at_250_C": {"equation": "HfCl₄ → HfCl₃* + Cl*", "doubts": ["Some of these results are doubtful; see the notes after them."], "sort": "scission of its Hf–Cl bond", "lengths_at_its_top_Å": {"Hf–Cl, parting": 3.4}, "reaction_energy_eV": {"r²SCAN+rVV10": 0.29, "rev-vdW-DF2": 0.66, "optB88-vdW": 0.53, "spread": "0.37 eV (128%)"}, "vibrations": "from the clean face and estimated", "log10_prefactor_per_second_at_250_C": 12.7, "notes_on_the_results": {"doubts": ["By r²SCAN+rVV10 at 250 °C its product mostly falls back, so its rate rests on the assumed further step, and would be higher if that is quicker.", "The search moved inhibitors by up to 2.0 Å across the face, and the energies include that. No barrier to those moves was calculated, so the layer may block more than this shows."]}}}}, "precursor_on_a_layer_with_one_molecule_missing": {"Cu(111)": {"note": "These take the layer as given, though r²SCAN+rVV10 doesn't show it to stay at 350 °C.", "cell": "1.48 nm², with 168 atoms in the slab and its layer, 2×2 k-points and a cutoff of 510 eV", "doubts": ["Some of these results are doubtful; see the notes after them."], "whole_molecule": {"held_by": "bonding of its Hf to an inhibitor's C", "shortest_distances_Å": {"its Hf to an inhibitor's C": 2.66}, "height_of_its_Hf_above_the_undisturbed_layer's_highest_heavy_atom_Å": 1.2, "bader_charge_of_the_bound_molecule_e": -0.14, "binding_energy_eV": {"r²SCAN+rVV10": -0.73, "rev-vdW-DF2": -0.6, "optB88-vdW": -0.83, "spread": "0.23 eV (32%)"}, "vibrations": "estimated", "desorption": {"log10_prefactor_per_second_at_250_C": 16.8, "log10_rate_constant_per_second": {"r²SCAN+rVV10": [8.9, 10.4, 11.5], "rev-vdW-DF2": [10.4, 11.6, 12.4], "optB88-vdW": [7.7, 9.4, 10.6], "spread": [2.7, 2.2, 1.8]}}}, "notes_on_the_results": {"doubts": ["The whole precursor also has a lower state between the inhibitors. In r²SCAN+rVV10 it lies at -1.30 eV from the gas, and a held structure on that way in at -0.63. The rates don't wait in it, and so may be too high where it's cool."]}}}, "comparison": {"about": "These are calculated steps on ideal slabs, and no forecast of whether or where a film grows, even where the methods agree. A rule that we built on such steps called 22 of 50 published cases of selective deposition rightly (44%), where always saying “no selectivity” gets 25. What follows comes from the same states as the rates above. The precursor's uptake is how often an empty site gains it for at least a second. Where the bound molecule stays that long, every collision is assumed to count, less any that a calculated saddle before that state turns back. Otherwise it's the collisions times the chance of its likeliest reaction that leaves its central atom there. It has a range where a product can fall back or carry that atom off, or where the whole molecule, if it ignored its neighbours, would fill most sites but leaves within a second, as the further step that uses that state up takes a second or no time. Where r²SCAN+rVV10 has a by-product leave within that second, its calculated exit is the further step, and gives no range. By our own criterion the inhibitor stays where a lone molecule takes the layer's form within 100 s at 100 Pa, and then can't return to the gas within a second. A form that loses an H to a metal, or an acidic one to a bare metallic nitride's N or a metal's adsorbed O (whose hop to the metal is assumed), stays instead unless it's over 0.2 eV uphill in free energy, with that H adsorbed or gone as H₂ at 0.1 Pa, and always where we lack the H's energy. The layer is then taken to be complete, unless heat removes one of its molecules, or takes one over the top of a scission on a metal (other than a β hydrogen's), within a second, which may only thin it, and the precursor then has no rate. Nor has it where a form that wouldn't last crosses such a top, or loses one of two fragments other than H, sooner than it returns to the gas. Otherwise, where no form stays the surface is taken to be clean, though a few molecules may still break there, and where only another form does, whose layer wasn't calculated, the precursor has no rate. A layer is full by our own cut-off on what a further molecule gains, and a missing molecule's site is as it was before the inhibitor came. Further bonds, cross-links and reactions of a molecule's leftover ligands are left out, and only a few sorts of loss were searched. A form that has given off a by-product is assumed not to return, though on a hydroxylated oxide it might, by taking a neighbouring OH's proton.", "the_inhibitor's_fate": {"Cu(111)": {"note": "These leave out its decomposition, which has no calculated rate.", "r²SCAN+rVV10": ["stays but may not fill its layer", "stays only if its by-product can't return", "doesn't stay"], "rev-vdW-DF2": ["doesn't stay", "doesn't stay", "doesn't stay"], "optB88-vdW": ["doesn't stay", "doesn't stay", "doesn't stay"]}, "SiOCH": {"r²SCAN+rVV10": ["doesn't stay", "doesn't stay", "doesn't stay"], "rev-vdW-DF2": ["doesn't stay", "doesn't stay", "doesn't stay"], "optB88-vdW": ["doesn't stay", "doesn't stay", "doesn't stay"], "HSE06-D3(BJ)": ["doesn't stay", "doesn't stay", "doesn't stay"], "ωB97M-V": ["doesn't stay", "doesn't stay", "doesn't stay"]}}, "log10_of_the_precursor's_uptake_on_Cu(111)_over_that_on_SiOCH": {"without the inhibitor": {"r²SCAN+rVV10": ["-2.3 to 0.7", "-4.2 to 1.4", "-5.4 to 1.8"], "rev-vdW-DF2": ["-7.3 to 1.5", "-8.1 to 2.0", "-8.7 to 2.3"], "optB88-vdW": ["-8.0 to 0.1", "-9.0 to 0.5", "-9.5 to 1.0"], "spread": [5.7, 4.8, 4.1]}}, "at_250_C": {"the inhibitor": "By r²SCAN+rVV10, on Cu(111) the inhibitor stays only if its by-product can't return, and on SiOCH it doesn't stay. On Cu(111) the layer's form lasts only if the H that it loses is carried off. On Cu(111) the full layer's free energy is about 1.2 eV a cell above that of the clean face, with its by-product at 0.1 Pa, so it may not fill. On Cu(111) no rate is given for the layer's loss by heat. By rev-vdW-DF2 and optB88-vdW, on Cu(111) it doesn't stay.", "without the inhibitor": "By r²SCAN+rVV10, on Cu(111) the precursor is taken up by reacting (HfCl₄ → HfCl₃* + Cl*), at about 10^-1 s⁻¹, or at about 10^4 s⁻¹ if that product, which can fall back, is used up at once. On SiOCH the precursor is taken up by reacting (O–H* + HfCl₄ → O–HfCl₃* + HCl), at about 10^3 s⁻¹. Its calculated uptake is left undecided between the two by all 3 methods."}}, "run_times": {"about": "Measured hours of all the calculations that this pair draws on, most of which other records share. A card is a GPU.", "programs": ["dft", "dft", "PET-MAD-S 1.6.0", "dft-python", "simple-dftd3 1.7"], "r²SCAN+rVV10": {"core_hours": 685.58}, "rev-vdW-DF2": {"core_hours": 133.4}, "optB88-vdW": {"core_hours": 136.53}, "HSE06-D3(BJ)": {"core_hours": 0.14, "card_hours": 0.03}, "ωB97M-V": {"core_hours": 0.3, "card_hours": 0.07}, "searches, and other runs": {"core_hours": 403.36, "card_hours": 0.12}}}